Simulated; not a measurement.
{"formula": "Ca3Fe6Sn2O16", "space_group": "Pm", "property": "electric field gradients and quadrupole couplings", "method": {"name": "r²SCAN+U (U = 2.5 eV on Fe)", "program": "dft", "known_error": "In our tests on 74 crystals, none a known magnet or with a U, 83 quadrupole couplings lay typically 10% from the measured ones, but small ones can be far off, and in four salts with nearly degenerate d orbitals Fe's Mössbauer splittings were mostly 1.6 to 3 times too large."}, "notes": ["The gradients are for atoms at rest. Vzz is the tensor's principal value of largest size. A coupling is the size of eQVzz/h, for the isotope's tabulated quadrupole moment Q (Stone, IAEA, INDC(NDS)-0833, 2021). A site's number counts its element's sites in the structure's order.", "Spin–orbit coupling is left out, which can move the gradients at and beside Sn. In our tests it moved some heavy elements' by next to nothing, and Bi's in Bi₂Se₃ by over half.", "The gradients are those of the magnetic state, whose order, uneven filling of the orbitals or slight distortion can give a site a gradient or an asymmetry that the structure's symmetry forbids. Where it makes a site's atoms differ, the largest is given. An NQR line leaves out the hyperfine field of that order, which would split it.", "The remaining notes are on the crystal's structure and ground state.", "In our tests on oxides, the gap in r²SCAN with a U missed measured ones by 0.5 eV on average, and was about as often too wide as too narrow.", "r²SCAN+U can choose the wrong magnetic order, or give one to a crystal that really has none."], "caution": "Some of these results are doubtful; see the notes after them.", "values": {"sites": {"Ca1": {"Vzz_1e21_V_per_m2": -1.02, "asymmetry": 0.06, "isotope": "43Ca", "quadrupole_coupling_size_MHz": 1.01, "highest_NQR_line_MHz": 0.216}, "Ca2": {"Vzz_1e21_V_per_m2": -1.42, "asymmetry": 0.34, "isotope": "43Ca", "quadrupole_coupling_size_MHz": 1.41, "highest_NQR_line_MHz": 0.298}, "Ca3": {"Vzz_1e21_V_per_m2": -1.61, "asymmetry": 0.28, "isotope": "43Ca", "quadrupole_coupling_size_MHz": 1.59, "highest_NQR_line_MHz": 0.338}, "Fe1": {"Vzz_1e21_V_per_m2": -5.58, "asymmetry": 0.42}, "Fe2": {"Vzz_1e21_V_per_m2": -6.4, "asymmetry": 0.37}, "Fe3": {"Vzz_1e21_V_per_m2": -3.92, "asymmetry": 0.87}, "Fe4": {"Vzz_1e21_V_per_m2": 1.84, "asymmetry": 0.01}, "Fe5": {"Vzz_1e21_V_per_m2": 2.49, "asymmetry": 0.24}, "Fe6": {"Vzz_1e21_V_per_m2": 4.35, "asymmetry": 1.0}, "Sn1": {"Vzz_1e21_V_per_m2": -7.51, "asymmetry": 0.93}, "Sn2": {"Vzz_1e21_V_per_m2": -7.28, "asymmetry": 0.98}, "O1": {"Vzz_1e21_V_per_m2": 6.9, "asymmetry": 0.88, "Vzz_axis": "along a (towards a neighbouring Sn)", "isotope": "17O", "quadrupole_coupling_size_MHz": 4.27, "highest_NQR_line_MHz": 1.15}, "O2": {"Vzz_1e21_V_per_m2": 5.49, "asymmetry": 0.93, "Vzz_axis": "at 66° to its shortest bond (to Fe)", "isotope": "17O", "quadrupole_coupling_size_MHz": 3.4, "highest_NQR_line_MHz": 0.909}, "O3": {"Vzz_1e21_V_per_m2": 3.22, "asymmetry": 0.86, "Vzz_axis": "towards a neighbouring Fe", "isotope": "17O", "quadrupole_coupling_size_MHz": 1.99, "highest_NQR_line_MHz": 0.54}, "O4": {"Vzz_1e21_V_per_m2": -1.25, "asymmetry": 0.5, "Vzz_axis": "at 58° to its shortest bond (to Fe)", "isotope": "17O", "quadrupole_coupling_size_MHz": 0.776, "highest_NQR_line_MHz": 0.223}, "O5": {"Vzz_1e21_V_per_m2": 4.42, "asymmetry": 0.38, "Vzz_axis": "towards a neighbouring Sn", "isotope": "17O", "quadrupole_coupling_size_MHz": 2.73, "highest_NQR_line_MHz": 0.798}, "O6": {"Vzz_1e21_V_per_m2": 2.62, "asymmetry": 0.98, "isotope": "17O", "quadrupole_coupling_size_MHz": 1.62, "highest_NQR_line_MHz": 0.431}, "O7": {"Vzz_1e21_V_per_m2": -3.34, "asymmetry": 0.83, "Vzz_axis": "at 88° to its shortest bond (to Fe)", "isotope": "17O", "quadrupole_coupling_size_MHz": 2.07, "highest_NQR_line_MHz": 0.561}, "O8": {"Vzz_1e21_V_per_m2": -2.96, "asymmetry": 0.23, "Vzz_axis": "at 59° to its shortest bond (to Fe)", "isotope": "17O", "quadrupole_coupling_size_MHz": 1.83, "highest_NQR_line_MHz": 0.544}, "O9": {"Vzz_1e21_V_per_m2": 1.11, "asymmetry": 0.96, "Vzz_axis": "along b", "isotope": "17O", "quadrupole_coupling_size_MHz": 0.688, "highest_NQR_line_MHz": 0.183}, "O10": {"Vzz_1e21_V_per_m2": -7.53, "asymmetry": 0.05, "Vzz_axis": "at 82° to its shortest bond (to Fe)", "isotope": "17O", "quadrupole_coupling_size_MHz": 4.66, "highest_NQR_line_MHz": 1.4}, "O11": {"Vzz_1e21_V_per_m2": -4.91, "asymmetry": 0.27, "Vzz_axis": "along a", "isotope": "17O", "quadrupole_coupling_size_MHz": 3.04, "highest_NQR_line_MHz": 0.899}, "O12": {"Vzz_1e21_V_per_m2": -2.95, "asymmetry": 0.44, "Vzz_axis": "at 66° to its shortest bond (to Fe)", "isotope": "17O", "quadrupole_coupling_size_MHz": 1.83, "highest_NQR_line_MHz": 0.53}, "O13": {"Vzz_1e21_V_per_m2": -1.32, "asymmetry": 0.34, "Vzz_axis": "at 25° to its shortest bond (to Fe)", "isotope": "17O", "quadrupole_coupling_size_MHz": 0.817, "highest_NQR_line_MHz": 0.24}, "O14": {"Vzz_1e21_V_per_m2": -7.9, "asymmetry": 0.1, "Vzz_axis": "at 87° to its shortest bond (to Sn)", "isotope": "17O", "quadrupole_coupling_size_MHz": 4.89, "highest_NQR_line_MHz": 1.46}, "O15": {"Vzz_1e21_V_per_m2": -4.37, "asymmetry": 0.15, "Vzz_axis": "at 31° to its shortest bond (to Fe)", "isotope": "17O", "quadrupole_coupling_size_MHz": 2.7, "highest_NQR_line_MHz": 0.807}, "O16": {"Vzz_1e21_V_per_m2": -3.06, "asymmetry": 0.28, "Vzz_axis": "at 60° to its shortest bond (to Fe)", "isotope": "17O", "quadrupole_coupling_size_MHz": 1.9, "highest_NQR_line_MHz": 0.56}}}, "structure": {"cell": {"a": 9.263, "b": 3.077, "c": 10.834, "beta": 90.41}, "sites": [["Ca", "1a", 0, 0, 0], ["Ca", "1a", 0.4966, 0, 0.8161], ["Ca", "1b", 0.5069, 0.5, 0.3109], ["Fe", "1a", 0.3171, 0, 0.0444], ["Fe", "1a", 0.8176, 0, 0.7702], ["Fe", "1b", 0.1576, 0.5, 0.7624], ["Fe", "1b", 0.1839, 0.5, 0.2657], ["Fe", "1b", 0.6661, 0.5, 0.0474], ["Fe", "1b", 0.6969, 0.5, 0.5532], ["Sn", "1a", 0.3267, 0, 0.5524], ["Sn", "1a", 0.8391, 0, 0.267], ["O", "1a", 0.0527, 0, 0.2945], ["O", "1a", 0.1387, 0, 0.6463], ["O", "1a", 0.2293, 0, 0.8769], ["O", "1a", 0.3358, 0, 0.2287], ["O", "1a", 0.5417, 0, 0.4912], ["O", "1a", 0.6356, 0, 0.1822], ["O", "1a", 0.728, 0, 0.9443], ["O", "1a", 0.8161, 0, 0.5941], ["O", "1b", 0.172, 0.5, 0.0807], ["O", "1b", 0.2853, 0.5, 0.4332], ["O", "1b", 0.3757, 0.5, 0.6804], ["O", "1b", 0.4609, 0.5, 0.9954], ["O", "1b", 0.6669, 0.5, 0.7401], ["O", "1b", 0.7678, 0.5, 0.3732], ["O", "1b", 0.8703, 0.5, 0.1334], ["O", "1b", 0.9567, 0.5, 0.8283]], "relaxed_in": "r²SCAN+U (U = 2.5 eV on Fe)", "starting_structure": "a calculated one from the Materials Project"}, "ground_state": {"method": "r²SCAN+U", "program": "dft", "energy_above_hull_meV_per_atom": 68, "magnetic_order": "ferrimagnetic"}, "notes_on_the_results": {"notes": ["By Löwdin's projections, O1's p orbital along the axis of Vzz holds 1.60 electrons, and the two across it 1.78 each on average; O10's p orbital along the axis of Vzz holds 1.83 electrons, and the two across it 1.65 each on average; O14's p orbital along the axis of Vzz holds 1.83 electrons, and the two across it 1.65 each on average. These counts move charge from anions to cations, so they compare only between sites with like neighbours, and to about 0.03 electron. In our tests an imbalance of under 0.2 electron followed the gradient poorly.", "Where the asymmetry is near 1, Vzz's sign and axis say little."]}, "run_times": {"this_property": ["r²SCAN+U single point with electric field gradients (27 atoms, 128 k-points, spin-polarised): 83 s on 16 vCPUs (AMD EPYC).", "r²SCAN+U single point (27 atoms, 128 k-points, spin-polarised): 93 s on 16 vCPUs (AMD EPYC).", "Together these used 47 vCPU-minutes."]}}